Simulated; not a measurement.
{"formula": "PbCrO(BO3)", "space_group": "Pnma", "property": "orbital make-up of the electronic states", "method": {"name": "r²SCAN+U (U = 1 eV on Cr), with Löwdin's projections of the states", "program": "our DFT code", "known_error": "In our tests on eleven compounds of Cr to Ni, VASP's U, which acts on other orbitals than our DFT code's, gave the d states 1 to 9 points more of the valence edge, in one made the lowest empty state another band's, and moved the d states' centre up by up to 0.4 eV and the anion's p down by up to 0.6 in the five where those were compared, while another choice of orbitals often changes a share by 10 to 60% of itself."}, "notes": ["Our DFT code projects the states on free atoms' orbitals, made orthogonal by Löwdin's method, and our own script averages over energy, so counts and shares are approximate.", "A shell's centre is the mean energy of the middle 80% of its filled states, over all its element's atoms, and its marks are the means around their 10% and 90% points. Its count includes its share of the bonds, so a formally empty shell has one too.", "What a shell has below the lowest energy that is counted, as in the 2s bands of N, O and F, is left out, so its count can be short.", "Energies are from the valence-band top, and states are counted down to −12 eV, or −17 for Pb 6s. A shell may have gaps between its marks, so its centre is a mean and needn't be a level. Weight in a distant band can pull a mark far out, and the centre too.", "The U lowers the filled states of the shell that it acts on and raises the empty ones, so these figures depend on its size.", "The shares of the highest filled and the lowest empty state are means over any states that are degenerate with them. Those within 0.3 eV can differ, since a flatter band nearby can outweigh that state.", "The rest of the states lies in shells that aren't named, such as most elements' outer s, or in no orbital, as between the atoms. Most metals' empty p shells aren't projected on, so their neighbours' counts and shares take in part of that weight.", "These states are calculated without spin–orbit coupling, which would split Pb 6p.", "The remaining notes are on the crystal's structure and ground state.", "In our tests on oxides, the gap in r²SCAN with a U missed measured ones by 0.5 eV on average, and was about as often too wide as too narrow.", "With spin–orbit coupling a gap in r²SCAN+U is usually too narrow, so it needn't be nearer the real one than the gap without.", "r²SCAN+U can choose the wrong magnetic order, or give one to a crystal that really has none."], "structure": {"cell": {"a": 7.079, "b": 5.974, "c": 8.087}, "sites": [["Pb", "4c", 0.0698, 0.25, 0.3654], ["Cr", "4a", 0, 0, 0], ["B", "4c", 0.276, 0.25, 0.7652], ["O", "4c", 0.1688, 0.25, 0.9084], ["O", "4c", 0.3973, 0.25, 0.3772], ["O", "8d", 0.1695, 0.5501, 0.195]], "relaxed_in": "r²SCAN+U (U = 1 eV on Cr)", "starting_structure": "a measured one from the Crystallography Open Database"}, "values": {"filled_shells": {"Pb 6s": {"electrons_per_atom": 1.7, "centre_eV": -6.34, "lower_mark_eV": -8.8, "upper_mark_eV": -1.8}, "Pb 6p": {"electrons_per_atom": 1.0, "centre_eV": -3.65, "lower_mark_eV": -6.6, "upper_mark_eV": -1.0}, "Cr 3d": {"electrons_per_atom": 4.1, "centre_eV": -2.44, "lower_mark_eV": -5.9, "upper_mark_eV": -0.6}, "B 2p": {"electrons_per_atom": 1.1, "centre_eV": -5.72, "lower_mark_eV": -7.3, "upper_mark_eV": -3.5}, "O 2p": {"electrons_per_atom": 5.0, "centre_eV": -4.05, "lower_mark_eV": -7.3, "upper_mark_eV": -1.8}}, "shares_within_0.3_eV_of_the_valence_band_top_percent": {"Cr 3d": 47, "O 2p": 35, "Pb 6p": 12, "Pb 6s": 4, "the rest": 2}, "shares_within_0.3_eV_of_the_conduction_band_bottom_percent": {"Pb 6p": 60, "Cr 3d": 16, "O 2p": 9, "Pb 6s": 2, "B 2p": 1, "the rest": 11}, "shares_of_the_highest_filled_state_percent": {"Cr 3d": 44, "O 2p": 37, "Pb 6p": 11, "Pb 6s": 5, "B 2p": 1, "the rest": 2}, "shares_of_the_lowest_empty_state_percent": {"Pb 6p": 62, "Cr 3d": 17, "O 2p": 7, "B 2p": 1, "Pb 6s": 1, "the rest": 11}}, "ground_state": {"method": "r²SCAN+U", "program": "our DFT code", "energy_above_hull_meV_per_atom": 0, "magnetic_order": "antiferromagnetic"}, "run_times": {"this_property": ["Our DFT code, r²SCAN+U single point with density of states (28 atoms, 60 k-points, 560-point k-mesh for the density of states, spin-polarised): 2.4 min on 16 vCPUs (AMD EPYC)."]}}